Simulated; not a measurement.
{"formula": "MnRuGe", "space_group": "P-62m", "property": "magnetic ground state among collinear orders", "method": {"name": "r²SCAN", "program": "dft", "known_error": "On metals of V to Ni other than oxides and halides in our tests, it told rightly whether a magnet has a net moment or is an antiferromagnet in 82 of 96, made strong magnets' net moments 14% too large on average, and gave moments to 13 of 22 that have no magnetic order. Its competing phases and elements may have used any of our builds. Put on one zero, their energies agreed within 0.13 meV per atom in nine of ten, but about one magnetic run in fifty ended in another state."}, "notes": ["The moments are spins alone, and a site's is that within a sphere whose radius is about 0.4 of its atom's shortest bond.", "A label such as Ge2 counts that element's sites, in the structure's order.", "The polarisation is averaged over about 0.1 eV.", "Moments that are too large can reverse the polarisation's sign, as they do in iron.", "In our tests r²SCAN made most magnetic metals' net moments too large, a few by over half. A weak moment can be several times too large, and even a large one may not be real.", "r²SCAN's large moments on Mn made several metals' volumes over 5% too large in our tests."], "caution": "Some of these results are doubtful; see the notes after them.", "structure": {"cell": {"a": 6.819, "c": 3.214}, "sites": [["Mn", "3f", 0.3929, 0, 0], ["Ru", "3g", 0.7297, 0, 0.5], ["Ge", "1a", 0, 0, 0], ["Ge", "2d", "1/3", "2/3", 0.5]], "relaxed_in": "r²SCAN", "starting_structure": "a calculated one from the Alexandria database"}, "values": {"magnetic_order": "ferromagnetic", "kind_of_order_is_decided_in_this_method": true, "net_moment_μB_per_formula_unit": 4.17, "magnetisation_T": 1.13, "site_moments_μB": {"Mn": 3.84, "Ru": 0.41, "Ge2": -0.13}, "spin_polarisation_at_fermi_level_percent": 48, "list_of_orders": [{"order": "parallel spins", "energy_meV_per_magnetic_atom": 0}, {"order": "spins opposed in half of the Mn–Mn pairs at 3.21 Å, none at 3.64 Å and none at 6.82 Å", "energy_meV_per_magnetic_atom": 28}, {"order": "spins opposed in none of the Mn–Mn pairs at 3.21 Å, 1/3 at 3.64 Å and 2/3 at 6.82 Å", "energy_meV_per_magnetic_atom": 63}, {"order": "spins opposed in all of the Mn–Mn pairs at 3.21 Å, none at 3.64 Å and none at 6.82 Å", "energy_meV_per_magnetic_atom": 112}]}, "ground_state": {"method": "r²SCAN", "program": "dft", "energy_above_hull_meV_per_atom": 0}, "notes_on_the_results": {"notes": ["By their coarse meshes of k-points, the list's energies can be several meV off.", "This is the lowest state found from 11 collinear starts. The list's distances and energies, per Mn, are from rougher runs with fewer k-points, on the structure relaxed from parallel spins. With the two compared states relaxed and with the full k-points, the best other state of short period (spins opposed in none of the pairs at 3.21 Å, 1/3 at 3.64 Å and 2/3 at 6.82 Å) lies 54 meV per Mn higher. An order that turns over less often, as with two layers up and two down, or unevenly, as with one spin in four, lies closer to parallel spins, at +19.8 meV per Mn with the full k-points, but isn't counted as the best other state. The list leaves out further states, from +129 up."]}}